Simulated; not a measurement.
{"formula": "Ca3HgBr8", "space_group": "R-3m", "property": "refractive index and optical absorption", "method": {"name": "r²SCAN+rVV10 by independent particles, moved to HSE06's gap, without excitons, local fields, phonons or spin–orbit coupling", "program": "dft", "known_error": "In our tests on 54 crystals with direct gaps over 1.2 eV, it missed the refractive index measured below the gap by 3% on average, while Abbe numbers were about a quarter too high, and absorption near the edge was often only half the measured."}, "notes": ["Local fields would lower the index and the absorption most for light polarised perpendicular to its layers. In our tests on four layered semiconductors, that index less the one within the layers was 0.2 to 0.6 too high, so a large birefringence may be half the real one, and a small one many times too small or of the wrong sign. If p, d or f levels of Hg form a band edge, spin–orbit coupling mixes them, which can brighten a weak or forbidden transition, though not one that parity forbids, and can shrink the spread between polarisations.", "The onsets share the error of HSE06's gap. In our tests on 150 semiconductors to which it gave 1 to 4 eV, HSE06 missed the measured gap by 0.3 eV on average, and was up to about 1 eV too narrow in ionic ones.", "The remaining notes are on the crystal's structure and ground state.", "The gap of a halide in r²SCAN+rVV10 is typically 25 to 35% too narrow, by our tests."], "caution": "Some of these results are doubtful; see the notes after them.", "values": {"refractive_index_at_long_wavelengths": 1.89, "electronic_permittivity": 3.56, "refractive_index_at_589_nm": 1.95, "refractive_index_at_589_nm_by_polarisation": {"across c": 1.96, "along c": 1.92}, "birefringence_at_long_wavelengths": 0.035, "birefringence_at_589_nm": 0.036, "abbe_number": 19, "onset_of_direct_absorption_at_1_per_μm_eV": 3.27, "onset_above_band_gap_eV": 0.44, "onset_of_direct_absorption_at_10_per_μm_eV": 4.14, "direct_absorption_at_589_nm_per_μm": 0, "efficiency_of_an_ideal_solar_cell_0.5_μm_thick_by_direct_absorption_percent": 2.7}, "structure": {"cell": {"a": 8.34, "c": 18.828}, "sites": [["Ca", "9d", 0.5, 0, 0.5], ["Hg", "3b", 0, 0, 0.5], ["Br", "6c", 0, 0, 0.25], ["Br", "18h", 0.1637, 0.8363, 0.584]], "relaxed_in": "r²SCAN+rVV10", "starting_structure": "a calculated one from the Alexandria database"}, "ground_state": {"method": "r²SCAN+rVV10", "program": "dft", "energy_above_hull_meV_per_atom": 17, "magnetic_order": "none"}, "notes_on_the_results": {"notes": ["Every transition is moved up by 0.71 eV, which makes the least direct gap 2.85 eV, as in HSE06. That is also its band gap, to within 0.02 eV.", "The transition across r²SCAN+rVV10's least direct gap, at Γ, is forbidden or nearly so: its Kane energy 2|p|²/m is under 0.01 eV. The first transition at that point whose mean Kane energy is 1 eV or more lies 0.52 eV higher.", "Direct absorption that is under 1 per μm, but can still matter in a thick piece, begins at the least direct gap of 2.85 eV.", "Some polarisation reaches 1 per μm at 3.06 eV, and at 3.38 eV all of them do, a spread of 0.32 eV. By axis, it is first reached at 3.38 eV across c and 3.06 eV along c.", "Up to 10 eV, the mean ε₂, smoothed by 0.1 eV, has peaks of 1.8 at 4.6 eV, 1.6 at 5.9 eV and 6.0 at 8.6 eV.", "Sunlight (AM1.5G) offers 2.9 mA/cm² above the band gap of 2.83 eV, of which a film 500 nm thick on a mirror, with no reflection at its front, absorbs 1.2. With only the radiative loss of a perfect absorber with that gap, a film's efficiency would be 2.7%.", "Spin–orbit coupling, which is left out, narrows the least direct gap by 0.06 eV, and may move the onsets by as much.", "The remaining notes are on the crystal's structure and ground state.", "The crystal's relaxation began in space group C2/m with 12 atoms in the primitive cell, and ended within 0.03 Å of the higher symmetry of space group R-3m."]}, "run_times": {"this_property": ["HSE06 single point with band energies (12 atoms, 3×3×3 k-mesh, bands at 5 k-points): 12 s on 16 vCPUs (AMD EPYC).", "r²SCAN+rVV10 single point with independent-particle optics (12 atoms, 48 k-points, 134 bands, k·p interpolation between the k-points): 2.0 min on 4 vCPUs (Intel Xeon).", "r²SCAN+rVV10 single point with independent-particle optics (12 atoms, 48 k-points, 1 k-point for the optics, 39 empty bands): 62 s on 4 vCPUs (Intel Xeon).", "Together these used 15 vCPU-minutes."]}}